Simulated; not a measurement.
{"formula": "K3Mn2Br2Cl5", "space_group": "I4/mmm", "property": "refractive index and optical absorption", "method": {"name": "r²SCAN+U+rVV10 by independent particles, moved to HSE06's gap, without excitons, local fields, phonons or spin–orbit coupling", "program": "dft", "known_error": "We have no test on magnets, and in our tests on 54 other crystals with direct gaps over 1.2 eV, it missed the refractive index measured below the gap by 3% on average."}, "notes": ["In a magnet one shift for all transitions is crude, and those within an ion's own shell, which colour many such crystals, are missing.", "The onsets share the error of HSE06's gap. We have no test on such salts of divalent manganese, and in our tests on ten ionic halides without moments, to which it gave 4 to 6 eV, HSE06 was 1.1 to 2.6 eV narrower than the measured band gap.", "The remaining notes are on the crystal's structure and ground state.", "In our tests on five chlorides and bromides, the gap in r²SCAN with a U was up to 1.5 eV too narrow.", "r²SCAN+U+rVV10 can choose the wrong magnetic order, or give one to a crystal that really has none."], "structure": {"cell": {"a": 5, "c": 26.143}, "sites": [["K", "2a", 0, 0, 0], ["K", "4e", 0, 0, 0.1773], ["Mn", "4e", 0, 0, 0.4025], ["Br", "4e", 0, 0, 0.3015], ["Cl", "2b", 0, 0, 0.5], ["Cl", "8g", 0, 0.5, 0.0934]], "relaxed_in": "r²SCAN+U+rVV10 (U = 1.7 eV on Mn)", "starting_structure": "a calculated one from the Alexandria database"}, "values": {"refractive_index_at_long_wavelengths": 1.72, "electronic_permittivity": 2.96, "refractive_index_at_589_nm": 1.75, "refractive_index_at_589_nm_by_polarisation": {"across c": 1.74, "along c": 1.76}, "birefringence_at_long_wavelengths": 0.01, "birefringence_at_589_nm": 0.011, "abbe_number": 37, "onset_of_direct_absorption_at_1_per_μm_eV": 5.47, "onset_above_band_gap_eV": 0.23, "onset_of_direct_absorption_at_10_per_μm_eV": 5.86, "direct_absorption_at_589_nm_per_μm": 0, "efficiency_of_an_ideal_solar_cell_0.5_μm_thick_by_direct_absorption_percent": 0.0}, "ground_state": {"method": "r²SCAN+U+rVV10", "program": "dft", "energy_above_hull_meV_per_atom": 8, "magnetic_order": "antiferromagnetic"}, "notes_on_the_results": {"notes": ["Every transition is moved up by 0.84 eV, which makes the least direct gap 5.44 eV, as in HSE06. The band gap in HSE06 is 5.24 eV, and without phonons nothing is absorbed between the two.", "The transition across r²SCAN+U+rVV10's least direct gap is weak: its Kane energy 2|p|²/m is 0.22 eV, as a mean over polarisations (0.02 across c and 0.63 along c). That is summed over the 2 transitions within about 0.03 eV of the lowest. The first transition at that point whose mean Kane energy is 1 eV or more lies 0.69 eV higher.", "Some polarisation reaches 1 per μm at 5.44 eV, and at 5.52 eV all of them do, a spread of 0.08 eV. By axis, it is first reached at 5.52 eV across c and 5.44 eV along c.", "Up to 12 eV, the mean ε₂, smoothed by 0.1 eV, has peaks of 2.6 at 7.0 eV, 3.7 at 8.6 eV and 4.3 at 10.2 eV."]}, "run_times": {"this_property": ["HSE06 single point with band energies (24 atoms, 15 k-points, bands at 9 k-points, spin-polarised): 50 s on 32 vCPUs (Intel Xeon).", "r²SCAN+U+rVV10 single point with independent-particle optics (24 atoms, 64 k-points, 32-point k-mesh for the optics, 243 bands, k·p interpolation between the k-points, spin-polarised): 2.0 min on 16 vCPUs (Intel Xeon).", "r²SCAN+U+rVV10 single point with independent-particle optics (24 atoms, 64 k-points, 1 k-point for the optics, 85 empty bands, spin-polarised): 71 s on 16 vCPUs (Intel Xeon).", "Together these used 78 vCPU-minutes."]}}